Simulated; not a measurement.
{"formula": "Hf4GaSi", "space_group": "P4/mcc", "property": "plasma frequency and Fermi velocity", "method": {"name": "r²SCAN", "program": "The DFT code and BoltzTraP2 26.3.1", "known_error": "In our tests on 28 metals, its plasma frequencies missed the measured ones by 13% in the median and were mostly too high, most of all in the magnets Fe and FeSn, at 1.7 and 2.6 times the measured."}, "notes": ["BoltzTraP2 interpolated the bands from 576 irreducible k-points. The sums over the Fermi surface are at 300 K, without spin–orbit coupling. The plasma frequency is Drude's, unscreened. All electrons are taken to have one mean free path λ, which isn't calculated. Correlations that make electrons heavier are left out."], "structure": {"cell": {"a": 6.625, "c": 5.209}, "sites": [["Hf", "8m", 0.1583, 0.3482, 0], ["Ga", "2a", 0, 0, 0.25], ["Si", "2c", 0.5, 0.5, 0.25]], "relaxed_in": "r²SCAN", "starting_structure": "a calculated one from the Alexandria database"}, "values": {"plasma_frequency_eV": 3.34, "rms_fermi_velocity_1e5_m_per_s": 3.7, "resistivity_times_mean_free_path_1e-16_ohm_m2": 17.5, "lowest_plasma_frequency_eV": 2.92, "highest_plasma_frequency_eV": 4.04, "resistivity_times_mean_free_path_along_best_axis_1e-16_ohm_m2": 11.4, "resistivity_times_mean_free_path_along_worst_axis_1e-16_ohm_m2": 23.9}, "ground_state": {"method": "r²SCAN", "program": "dft", "energy_above_hull_meV_per_atom": 0, "magnetic_order": "none"}, "notes_on_the_results": {"notes": ["The plasma frequency is 2.92 eV in the ab plane and 4.04 along c, with a root mean square of 3.34. On their own k-mesh, these sums have 0.59 states per eV and atom at the Fermi level.", "The resistivity times λ is 23.9 × 10⁻¹⁶ Ω m² in the ab plane and 11.4 along c, with a harmonic mean of 17.5."]}, "run_times": {"this_property": ["r²SCAN single point with band energies (12 atoms, 180 k-points, bands at 42 k-points): 22 s on 4 vCPUs (AMD EPYC).", "r²SCAN single point with band energies, 6 runs (12 atoms, 180 k-points): from 11 s (bands at 100 k-points) to 36 s (bands at 320 k-points) on 16 vCPUs (AMD EPYC), summing to 2.7 min.", "BoltzTraP2, band interpolation and Boltzmann transport, 4 runs (12 atoms, 10 bands): from 3 s (42 irreducible k-points) to 9 s (576 irreducible k-points) on 4 vCPUs (AMD EPYC), summing to 21 s.", "Together these used 47 vCPU-minutes."]}}